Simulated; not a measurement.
{"formula": "Tl2LaNpS4", "space_group": "P2/m", "property": "altermagnetism and spin splitting", "method": {"name": "r²SCAN+rVV10", "program": "dft", "known_error": "Its classing of a given order agreed with a second analysis for all 137 antiferromagnets in our tests, so it is as sure as the calculated order and structure."}, "notes": ["The values leave out spin–orbit coupling.", "The remaining notes are on the crystal's structure and ground state.", "A partly filled 5f shell has several states in r²SCAN, and a calculation can end in one that is up to 0.1 eV per atom above the lowest, with another gap and another ranking of the magnetic orders.", "The moments on neptunium are the spins alone, without the orbital moment, which opposes the spin and is usually as large or larger. The real moments on neptunium, and their order, may be quite different, or they may vanish.", "r²SCAN+rVV10 can choose the wrong magnetic order, or give one to a crystal that really has none."], "structure": {"cell": {"a": 7.255, "b": 4.185, "c": 7.757, "beta": 108.14}, "sites": [["Tl", "1a", 0, 0, 0], ["Tl", "1e", 0.5, 0.5, 0], ["La", "1f", 0, 0.5, 0.5], ["Np", "1g", 0.5, 0, 0.5], ["S", "2m", 0.2425, 0, 0.707], ["S", "2n", 0.2717, 0.5, 0.2959]], "relaxed_in": "r²SCAN+rVV10", "starting_structure": "a calculated one from the Alexandria database"}, "values": {"is_altermagnet": false, "largest_spin_moment_within_a_sphere_μB": 3.62}, "ground_state": {"method": "r²SCAN+rVV10", "program": "dft", "energy_above_hull_meV_per_atom": null, "magnetic_order": "antiferromagnetic"}, "notes_on_the_results": {"notes": ["In the calculated order, spins are parallel out to 4.19 Å, and opposed in all of the Np–Np pairs at 7.26 Å and in all at 7.76 Å. The real crystal's pattern can be another.", "It isn't an altermagnet, since a translation takes one spin's atoms to the other's, which makes the two spins' bands the same at every k-point. None of the orders that were searched is one.", "The remaining notes are on the crystal's structure and ground state.", "r²SCAN puts the filled 5f levels of neptunium too high and the empty ones too low, so the real gap may be much wider than r²SCAN's. The ground state leaves out spin–orbit coupling, which may narrow its gap.", "The f electrons can settle in several states here, and a plain start needn't reach the lowest. So after a first relaxation and search of the magnetic orders, the DFT code searched for it, on coarse settings and with no symmetry imposed. The r²SCAN+rVV10 structure and order were then found again, starting from that search's orbitals. A lower state may still exist, as in a larger cell. Each search of the orbitals was also tried with a negligible U, of 10⁻⁶ eV, which can change where it ends. The crystal isn't compared with competing phases, since their orbitals weren't searched in that way. The ground state wasn't run with spin–orbit coupling."]}}